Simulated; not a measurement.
{"formula": "C3H14Cl5N", "space_group": "Cc", "property": "band gap under pressure", "method": {"name": "r²SCAN+rVV10, from cells of slightly less and more volume with the shape and atoms relaxed, at 0 K", "program": "dft", "known_error": "In our tests of r²SCAN on nine mostly stiff crystals without moments, the gap's dE/d ln V was on average 1.0 eV from the measured one and its dE/dP 7 meV per GPa, though a soft crystal's error per GPa can be many times that."}, "notes": ["Its molecules, chains or layers are only weakly bound to one another, so the modulus, and any slope per GPa, is rough.", "The remaining notes are on the crystal's structure and ground state.", "In a crystal of molecules, the gap in r²SCAN+rVV10 was typically 35 to 45% narrower than by G₀W₀ in our tests."], "caution": "Some of these results are doubtful; see the notes after them.", "values": {"gap_slope_with_pressure_meV_per_GPa": 55.1, "gap_slope_with_log_volume_eV": -0.51, "least_direct_gap_slope_with_log_volume_eV": null, "hydrostatic_bulk_modulus_GPa": 9.2}, "structure": {"cell": {"a": 7.201, "b": 13.183, "c": 12.088, "beta": 106.04}, "sites": [["C", "4a", 0, 0.0715, 0], ["C", "4a", 0.1955, 0.2245, -0.0009], ["C", "4a", 0.2422, 0.1255, 0.1767], ["H", "4a", -0.0011, 0.2035, 0.0905], ["H", "4a", 0.108, 0.0239, 0.9779], ["H", "4a", 0.086, 0.2525, 0.9243], ["H", "4a", 0.1154, 0.2843, 0.3614], ["H", "4a", 0.1656, 0.0843, 0.2284], ["H", "4a", 0.1934, 0.4894, 0.7388], ["H", "4a", 0.2549, 0.1323, 0.7138], ["H", "4a", 0.2671, 0.2871, 0.0525], ["H", "4a", 0.3008, 0.1784, 0.9726], ["H", "4a", 0.3139, 0.192, 0.2223], ["H", "4a", 0.3474, 0.0766, 0.1537], ["H", "4a", 0.3984, 0.4002, 0.4222], ["H", "4a", 0.4244, 0.4702, 0.5518], ["H", "4a", 0.502, 0.0634, 0.5456], ["N", "4a", 0.1007, 0.1594, 0.0683], ["Cl", "4a", 0.0385, 0.3665, 0.2087], ["Cl", "4a", 0.0729, 0.1279, 0.7177], ["Cl", "4a", 0.1668, 0.2306, 0.4573], ["Cl", "4a", 0.2754, 0.3998, 0.7529], ["Cl", "4a", 0.4905, 0.011, 0.4515]], "relaxed_in": "r²SCAN+rVV10", "starting_structure": "a calculated one from the Materials Project"}, "ground_state": {"method": "r²SCAN+rVV10", "program": "dft", "energy_above_hull_meV_per_atom": 50, "band_gap_eV": 6.35, "magnetic_order": "none"}, "notes_on_the_results": {"notes": ["With 2% less and more volume (steps of 0.02 in ln V), and the shape and atoms relaxed, the pressure changes by +0.20 and −0.17 GPa, which is a bulk modulus of 9.2 GPa. Each 1% of volume changes a by 0.33%, b by 0.39% and c by 0.33%, and the angles too.", "The r²SCAN+rVV10 gap changes by +9 meV when squeezed and by −12 meV when stretched, so dE/d ln V is −0.51 eV and dE/dP is 55.1 meV per GPa.", "The least direct gap changes by 0 meV when squeezed and by −13 meV when stretched. Those make no single slope. The squeezed side alone gives a dE/d ln V of −0.01 eV and the stretched side −0.65, and neither counts as a result.", "A slope of under 1 eV in the volume is within the method's error, so even its sign is unsure."]}, "run_times": {"this_property": ["r²SCAN+rVV10 relaxation in a fixed cell, 9 runs (46 atoms, 75 k-points): from 20 s (1 step) to 79 s (5 steps) on 16 vCPUs, summing to 6.5 min.", "r²SCAN+rVV10 single point with band energies, 3 runs (46 atoms, 24 k-points): from 18 s to 33 s (both of those: bands at 51 k-points) on 16 vCPUs, summing to 70 s.", "Together these used 2.0 vCPU-hours."]}}